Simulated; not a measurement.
{"title": "Infrared bands before and after a step. Ligand exchange on a hydrogen-ended face, on Si(100)-(2×1), with one H on each dimer atom: SiMe₃(NMe₂) binds at Si–H and loses NMe₂ as HNMe₂", "sort": "ligand exchange on a hydrogen-ended face", "process": "Steps of this sort occur in an inhibitor's adsorption for area-selective deposition. These molecules and this surface are one of many combinations that were calculated for comparison, and need not be a working process.", "equation": "Si–H* + SiMe₃(NMe₂) → Si–SiMe₃* + HNMe₂", "notation": "A star marks what is bound to the surface. Me is methyl and NMe₂ is dimethylamido.", "surface": "Si(100)-(2×1), with one H on each dimer atom", "molecules": ["SiMe₃(NMe₂), (dimethylamino)trimethylsilane (DMATMS)", "HNMe₂, dimethylamine"], "series": [{"series": "on several surfaces: SiMe₃(NMe₂) binds at X–H and loses NMe₂ as HNMe₂", "what_changes": "the surface", "here": "Si(100)-(2×1), with one H on each dimer atom"}, {"series": "on Si(100)-(2×1), with one H on each dimer atom: SiMe₃L binds at Si–H and loses L as HL", "what_changes": "the ligand L", "here": "NMe₂"}, {"series": "on Si(100)-(2×1), with one H on each dimer atom: a precursor of Si binds at Si–H and loses NMe₂ as HNMe₂", "what_changes": "the rest of the precursor", "here": "SiMe₃(NMe₂)"}], "method": {"structures": "The slab was cut from the bulk crystal, with 7 atomic layers and an H-capped back. The lowest 2 layers and their H are held. The cell has r²SCAN+rVV10's own lattice constants. This is the flat monohydride, whereas a wafer that was last cleaned in HF is rougher and richer in H. A learned potential (or in a few steps a rule) proposed the step's product, and r²SCAN+rVV10 in our DFT code relaxed it and the surface before the step. Lower forms may exist. The periodic cell is 10.87 by 10.87 Å at 90°, with about 10 Å of vacuum along z. For this record each method relaxed all but the 32 held atoms again, in that same cell, by our quasi-Newton optimiser on VASP's forces, to 0.015 eV/Å unless a doubt says otherwise.", "dft": "Plane-wave PAW DFT in VASP 6.6.1, with a cutoff of 520 eV, a 2×2 mesh of k-points shifted from Γ by 0.5 and 0.5 of a step, Gaussian smearing of 0.01 eV, a dipole correction, and no spin unless a note says so. A value is r²SCAN+rVV10's unless it names another method.", "vibrations": "Each method's force constants are from central differences of its forces, at ±0.03 Å, or ±0.015 Å for an H on C, N, O, F or another H. Only the atoms whose positions are listed move: the added and the reacting groups, some other groups whose bond to H the step stretches, shortens or turns, and some of the atoms that hold them. The others are held in place, and atoms that a translation of the slab relates share their constants.", "bands": "A band gathers nearby modes with one assignment, and gives their summed intensity and their mean wavenumber, weighted by the intensities of r²SCAN+rVV10's modes. Another method's modes, and those with every moving H replaced by D, are matched by overlap, and left out where that is poor. Modes under 300 cm⁻¹ aren't given, nor the slab's own, nor most that are dark because like groups move out of phase. A band's coupling is the kinetic energy that the held neighbours would have as free masses, as a share of its own. It's stated from 4%, where the band is less sure, and the band is left out from 8%, or from 30% for a ligand's own motion. Some that are given still lie among the slab's own phonons, and would mix with them.", "assignments": "Our code makes the assignments, by each bond's share of the potential energy and the bends' kinetic energies. Shares are rough for bends, and for bonds in a ring or a bridge, so a name with a share under half is unsure too. “On” lists a group's bonded neighbours, and a dash says nothing of a bond's order. Symmetric and antisymmetric compare a bridge's bonds to like atoms, and otherwise the like bonds of the atom that is named first. A force constant is the Cartesian one between the bond's two atoms, along the bond, and not a valence one.", "intensities": "An intensity is the usual double-harmonic one, per mole of cells, for only the named directions of the field. The normal one is from the slope of the whole cell's dipole, so it includes the slab's screening, and is that for a field in the vacuum. That slope is found from the forces in fields of ±0.1 V/Å. The in-plane one sums both directions, from PBEsol's Born charges by perturbation theory, with no dipole correction. These are rough on so few k-points, and what their sum misses zero by is taken off the slab's own heavy atoms. ", "anharmonicity": "“With anharmonicity” is an estimate for stretches of H, which takes each bond as a Morse oscillator whose exponent is from DFT's forces at ±0.06 Å, with one exponent for all of a carbon's H. It's rough for hydrogen-bonded groups."}, "known_errors": ["Against 31 measured bands of groups on semiconductors, r²SCAN+rVV10's wavenumbers (with anharmonicity for stretches of H, and otherwise harmonic) are a median 0.6% off, or 12 cm⁻¹, with 12 too high. 30 are within 6%, and the worst is 7% off. Of 23 differences of 20 cm⁻¹ or more between like bands, 23 have the right sign, and their median error is 30%. That passed our marks, which were a median of 2.5%, nine in ten within 6%, four signs in five, and differences to 50%.", "Intensities weren't checked on surfaces. In 21 measured bands of 8 small gases, r²SCAN+rVV10's are a median 18% off, and lie between 0.7 and 1.6 times the measured ones, which are themselves unsure by 10 to 20%.", "On 10 structures, letting one more shell of atoms move moved the bands above 1200 cm⁻¹ by a median of under 0.1% (at most 0.9%), and moved or split the lower ones by a median 0.7% (at most 7.4%). The former's intensities of over 10 km/mol changed by a median of under 1% (at most 87%).", "On 10 structures, a cutoff of 800 eV with finer grids (or on a metal a finer k-mesh and semicore shells) moved the bands above 1200 cm⁻¹ by a median 0.4% (at most 0.9%), and moved or split the lower ones by a median 0.2% (at most 2.1%). The former's intensities of over 10 km/mol changed by a median 3% (at most 25%).", "Wavenumbers are unscaled, and are for this one structure at rest, with its periodic images moving in phase. Overtones, Fermi resonances, line widths, temperature, other conformers and sites, and coupling to groups that are held are all left out."], "before_the_step": {"moving_atoms": "SiH", "modes_given": "3 of 6", "bands": [{"assignment": "Si–H stretch of SiH on three Si", "at": "Si55", "modes": 1, "harmonic_per_cm": {"r²SCAN+rVV10": 2156, "rev-vdW-DF2": 2081, "PBEsol": 2095}, "with_anharmonicity_per_cm": 2075, "harmonic_with_D_per_cm": 1551, "bond_Å": {"r²SCAN+rVV10": 1.493, "rev-vdW-DF2": 1.505, "PBEsol": 1.506}, "force_constant_eV_per_Å2": 16.1}, {"assignment": "bend of SiH on three Si", "at": "Si55", "modes": 2, "harmonic_per_cm": {"r²SCAN+rVV10": 619, "rev-vdW-DF2": 592, "PBEsol": 583}, "range_per_cm": [613, 621], "harmonic_with_D_per_cm": 458, "normal_intensity_km_per_mol": {"r²SCAN+rVV10": 0.2, "rev-vdW-DF2": 0.2, "PBEsol": 0.1}}], "agreement": "rev-vdW-DF2's wavenumbers lie a mean 3.9% below r²SCAN+rVV10's. PBEsol's wavenumbers lie a mean 4.3% below r²SCAN+rVV10's.", "positions_Å": "Si55 8.66 10.36 13.69; H79 8.28 10.74 15.09"}, "after_the_step": {"moving_atoms": "Si₂C₃H₉", "modes_given": "28 of 42", "bands": [{"assignment": "antisymmetric C–H stretch of CH₃ on Si", "at": "C82 C86 C90", "modes": 6, "harmonic_per_cm": {"r²SCAN+rVV10": 3096, "rev-vdW-DF2": 3008, "PBEsol": 3034}, "range_per_cm": [3084, 3116], "by_field_per_cm": {"normal": 3088, "in_plane": 3106}, "with_anharmonicity_per_cm": 2967, "harmonic_with_D_per_cm": 2290, "normal_intensity_km_per_mol": {"r²SCAN+rVV10": 16, "rev-vdW-DF2": 15, "PBEsol": 8.2}, "in_plane_intensity_km_per_mol": {"PBEsol": 13}, "bond_Å": {"r²SCAN+rVV10": 1.093, "rev-vdW-DF2": 1.102, "PBEsol": 1.103}, "force_constant_eV_per_Å2": 30.2}, {"assignment": "symmetric C–H stretch of CH₃ on Si", "at": "C82 C86 C90", "modes": 3, "harmonic_per_cm": {"r²SCAN+rVV10": 3009, "rev-vdW-DF2": 2928, "PBEsol": 2942}, "with_anharmonicity_per_cm": 2880, "harmonic_with_D_per_cm": 2161, "normal_intensity_km_per_mol": {"r²SCAN+rVV10": 5.8, "rev-vdW-DF2": 5.9, "PBEsol": 5.4}, "in_plane_intensity_km_per_mol": {"PBEsol": 6.9}, "bond_Å": {"r²SCAN+rVV10": 1.094, "rev-vdW-DF2": 1.103, "PBEsol": 1.104}, "force_constant_eV_per_Å2": 30.0}, {"assignment": "antisymmetric deformation of CH₃ on Si", "at": "C82 C86 C90", "modes": 6, "harmonic_per_cm": {"r²SCAN+rVV10": 1436, "rev-vdW-DF2": 1399, "PBEsol": 1373}, "range_per_cm": [1425, 1448], "harmonic_with_D_per_cm": 1037, "normal_intensity_km_per_mol": {"r²SCAN+rVV10": 8.5, "rev-vdW-DF2": 8.6, "PBEsol": 7.5}, "in_plane_intensity_km_per_mol": {"PBEsol": 46}}, {"assignment": "umbrella of CH₃ on Si", "at": "C82 C86 C90", "modes": 3, "harmonic_per_cm": {"r²SCAN+rVV10": 1255, "rev-vdW-DF2": 1228, "PBEsol": 1200}, "range_per_cm": [1253, 1266], "by_field_per_cm": {"normal": 1259, "in_plane": 1254}, "harmonic_with_D_per_cm": 993, "normal_intensity_km_per_mol": {"r²SCAN+rVV10": 7.3, "rev-vdW-DF2": 5.8, "PBEsol": 6.6}, "in_plane_intensity_km_per_mol": {"PBEsol": 41}}, {"assignment": "rock of CH₃ on Si", "at": "C82 C86 C90", "modes": 3, "harmonic_per_cm": {"r²SCAN+rVV10": 844, "rev-vdW-DF2": 827, "PBEsol": 817}, "range_per_cm": [842, 851], "by_field_per_cm": {"normal": 847, "in_plane": 842}, "harmonic_with_D_per_cm": 709, "normal_intensity_km_per_mol": {"r²SCAN+rVV10": 74, "rev-vdW-DF2": 65, "PBEsol": 73}, "in_plane_intensity_km_per_mol": {"PBEsol": 260}}, {"assignment": "rock of CH₃ on Si", "at": "C82 C86 C90", "share_percent": 55, "mixed_with": "antisymmetric Si–C stretch of CH₃ on Si (36%)", "modes": 2, "harmonic_per_cm": {"r²SCAN+rVV10": 743, "rev-vdW-DF2": 729, "PBEsol": 723}, "normal_intensity_km_per_mol": {"r²SCAN+rVV10": 2.2, "rev-vdW-DF2": 2.2, "PBEsol": 1.4}, "in_plane_intensity_km_per_mol": {"PBEsol": 16}}, {"assignment": "antisymmetric Si–C stretch of CH₃ on Si", "at": "C82 C86 C90", "share_percent": 52, "mixed_with": "rock of CH₃ on Si (43%)", "modes": 2, "harmonic_per_cm": {"r²SCAN+rVV10": 690, "rev-vdW-DF2": 676, "PBEsol": 671}, "harmonic_with_D_per_cm": 544, "normal_intensity_km_per_mol": {"r²SCAN+rVV10": 0.5, "rev-vdW-DF2": 0.7, "PBEsol": 0.1}, "in_plane_intensity_km_per_mol": {"PBEsol": 13}, "bond_Å": {"r²SCAN+rVV10": 1.874, "rev-vdW-DF2": 1.886, "PBEsol": 1.877}, "force_constant_eV_per_Å2": 14.1}, {"assignment": "rock of CH₃ on Si", "at": "C82 C86 C90", "modes": 1, "harmonic_per_cm": {"r²SCAN+rVV10": 667, "rev-vdW-DF2": 663, "PBEsol": 645}, "harmonic_with_D_per_cm": 502, "normal_intensity_km_per_mol": {"r²SCAN+rVV10": 0.0, "rev-vdW-DF2": 0.0, "PBEsol": 0.0}, "in_plane_intensity_km_per_mol": {"PBEsol": 0.5}}, {"assignment": "symmetric Si–C stretch of CH₃ on Si", "at": "C82 C86 C90", "modes": 1, "harmonic_per_cm": {"r²SCAN+rVV10": 626, "rev-vdW-DF2": 606, "PBEsol": 615}, "harmonic_with_D_per_cm": 561, "normal_intensity_km_per_mol": {"r²SCAN+rVV10": 4.7, "rev-vdW-DF2": 4.6, "PBEsol": 4.5}, "in_plane_intensity_km_per_mol": {"PBEsol": 9.1}, "bond_Å": {"r²SCAN+rVV10": 1.874, "rev-vdW-DF2": 1.886, "PBEsol": 1.877}, "force_constant_eV_per_Å2": 14.1}, {"assignment": "Si–Si stretch of Si on three C and Si", "at": "Si81", "share_percent": 66, "mixed_with": "motion of the slab's own bonds (26%)", "coupling_percent": 6, "modes": 1, "harmonic_per_cm": {"r²SCAN+rVV10": 438, "rev-vdW-DF2": 425, "PBEsol": 424}, "harmonic_with_D_per_cm": 425, "normal_intensity_km_per_mol": {"r²SCAN+rVV10": 0.2, "rev-vdW-DF2": 0.2, "PBEsol": 0.1}, "bond_Å": {"r²SCAN+rVV10": 2.374, "rev-vdW-DF2": 2.384, "PBEsol": 2.382}, "force_constant_eV_per_Å2": 7.8}], "agreement": "rev-vdW-DF2's wavenumbers lie a mean 2.3% below r²SCAN+rVV10's, and it agrees on the order of 12 of 12 pairs of bands 20 to 200 cm⁻¹ apart. PBEsol's wavenumbers lie a mean 3.0% below r²SCAN+rVV10's, and it agrees on the order of 12 of 12 pairs of bands 20 to 200 cm⁻¹ apart.", "positions_Å": "Si55 8.63 10.39 13.76; Si81 7.84 11.00 15.92; C82 5.97 10.90 15.93; H83 5.58 11.42 16.82; H84 5.52 11.37 15.06; H85 5.62 9.87 15.97; C86 8.54 9.82 17.19; H87 8.15 10.06 18.18; H88 9.63 9.86 17.23; H89 8.26 8.79 16.97; C90 8.35 12.76 16.32; H91 8.07 13.46 15.52; H92 9.43 12.85 16.47; H93 7.84 13.08 17.23"}, "difference_spectrum": {"about": "r²SCAN+rVV10's harmonic spectrum of the moving groups alone, after the step less before, for a field along the normal, with Gaussian lines 20 cm⁻¹ wide at half height. These are its largest peaks above 950 cm⁻¹ that come from the bands given, each as the km/mol of one line of the same height. A band that only shifts makes a loss beside a gain, though one of the two can be too low or too weak to be listed. Gases aren't included. Nor are any groups that were held, whose intensities can change by as much or more, as an adsorbate screens or turns them.", "peaks": [{"per_cm": 3087, "gain": 15, "mostly": "antisymmetric C–H stretch of CH₃ on Si"}, {"per_cm": 3009, "gain": 5.8, "mostly": "symmetric C–H stretch of CH₃ on Si"}, {"per_cm": 2156, "mostly": "Si–H stretch of SiH on three Si"}, {"per_cm": 1438, "gain": 7.1, "mostly": "antisymmetric deformation of CH₃ on Si"}, {"per_cm": 1258, "gain": 6.0, "mostly": "umbrella of CH₃ on Si"}], "held_groups": "By PBEsol's forces in fields of ±0.1 V/Å, and with each bond as a local mode, the held bonds' stretches' summed normal intensity goes from 95 to 79 km/mol for 7 Si–H."}, "run_times": ["r²SCAN+rVV10 relaxation in VASP, after a rough warm-up in PBEsol, 2 runs (80 to 92 atoms): 253 to 353 s each on 32 vCPUs (AMD EPYC).", "r²SCAN+rVV10 force constants and dipole derivatives by finite differences in VASP, after a rough warm-up in PBEsol, 5 runs (80 to 92 atoms): 1,538 to 5,003 s each on 32 vCPUs (AMD EPYC).", "r²SCAN+rVV10 forces in two fields along the normal in VASP, after a rough warm-up in PBEsol, 2 runs (80 to 92 atoms): 317 to 478 s each on 32 vCPUs (AMD EPYC).", "rev-vdW-DF2 relaxation in VASP, after a rough warm-up in PBEsol, 2 runs (80 to 92 atoms): 439 to 580 s each on 16 vCPUs (AMD EPYC, Intel Xeon).", "rev-vdW-DF2 force constants and dipole derivatives by finite differences in VASP, after a rough warm-up in PBEsol, 3 runs (80 to 92 atoms): 1,225 to 5,134 s each on 16 vCPUs (AMD EPYC).", "rev-vdW-DF2 forces in two fields along the normal in VASP, after a rough warm-up in PBEsol, 2 runs (80 to 92 atoms): 817 to 854 s each on 16 vCPUs (AMD EPYC, Intel Xeon).", "PBEsol relaxation in VASP, after a rough warm-up in PBEsol, 2 runs (80 to 92 atoms): 270 to 1,229 s each on 16 vCPUs (AMD EPYC).", "PBEsol force constants and dipole derivatives by finite differences in VASP, after a rough warm-up in PBEsol, 3 runs (80 to 92 atoms): 920 to 3,488 s each on 16 vCPUs (AMD EPYC, Intel Xeon).", "PBEsol Born charges by perturbation theory in VASP, after a rough warm-up in PBEsol, 2 runs (80 to 92 atoms): 1,192 to 2,078 s each on 16 vCPUs (AMD EPYC, Intel Xeon).", "PBEsol forces in two fields along the normal in VASP, after a rough warm-up in PBEsol, 2 runs (80 to 92 atoms): 228 to 270 s each on 16 vCPUs (AMD EPYC, Intel Xeon)."]}